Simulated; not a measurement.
{"formula": "SrCuAs", "space_group": "P6_3/mmc", "property": "point defect", "of": {"defect": "O on As's site"}, "method": {"name": "r²SCAN supercell at one k-point, searched from several starting structures in PBEsol, corrected for its size, and set against HSE06's band edges", "program": "VASP 6.6.1, with our DFT code for the band edges and the permittivity, and pydefect 0.10.1 for the correction", "known_error": "Twenty donors' levels were 0.15 eV from measured ones on average, but the seven deeper than 0.1 eV were 0.4 off and the worst 1.4; formation energies were 0.5 eV off for Schottky and Frenkel pairs, nearly all in halides, and a like calculation of neutral oxygen vacancies was 0.8 eV off."}, "notes": ["Charges from +1 to −1 were calculated, in a supercell of 48 atoms whose images lie 11.2 Å apart. There, at one mean-value k-point, away from Γ, VASP relaxed 13 defect structures with PBEsol, and then, with r²SCAN, the best at each charge that the defect held. A relaxation stops, often at its first step in the second functional, once it is predicted to gain under 4 meV more in the first or 8 meV in the second, and that gain is counted. One that runs out of steps may have up to 50 meV left. The size correction (after Kumagai and Oba) uses a static permittivity of 16.5 to 19.2 by axis.", "O₂ is taken as no richer than at 1000 K and 1 bar, and all else is at 0 K."], "caution": "Some of these results are doubtful; see the notes after them.", "values": {"host_band_gap_eV": 0.54, "stable_charges": [1, 0, -1], "transition_levels": [{"charges": "+1/0", "above_valence_band_eV": 0.04, "below_conduction_band_eV": 0.5}, {"charges": "0/-1", "above_valence_band_eV": 0.36, "below_conduction_band_eV": 0.17}], "formation_energy_with_fermi_level_at_valence_band_top_eV": {"+1": 3.36, "0": 3.4, "-1": 3.76}, "formation_energy_with_fermi_level_in_mid_gap_eV": 3.4, "growth_for_these_energies": {"favours_the_defect": "most", "chemical_potentials_from_elements_at_0_K_eV": {"O": -4.59, "As": -1.48}, "in_equilibrium_with": ["elemental Cu", "solid SrO from the Materials Project"]}, "unpaired_electrons": {"+1": 0, "0": 1, "-1": 0}}, "structure": {"cell": {"a": 4.248, "c": 8.566}, "sites": [["Sr", "2a", 0, 0, 0], ["Cu", "2c", "1/3", "2/3", 0.25], ["As", "2d", "1/3", "2/3", 0.75]], "relaxed_in": "r²SCAN", "starting_structure": "a calculated one from the Materials Project"}, "ground_state": {"method": "r²SCAN", "program": "our DFT code", "energy_above_hull_meV_per_atom": 0, "magnetic_order": "none"}, "notes_on_the_results": {"notes": ["Aligned by the mean electrostatic potential, HSE06's valence-band top lies 0.31 eV below r²SCAN's, and its conduction-band bottom 0.13 eV above r²SCAN's, whose gap is 0.10 eV with the supercell's settings. Unless it is said below, a deep level stays put while those edges move, so its depth changes by that edge's shift.", "At a charge of +1, it has 3 Sr at 2.38 Å, where As had 3 Cu at 2.45 Å and 6 Sr at 3.26 Å (of which 3 Sr are now 4.21 Å away and 3 Cu are now 3.06 to 3.13 Å away), and lies 1.2 Å off the site. At a charge of 0, with one unpaired electron and 54% of the atoms' spin on one O, three Cu and three Sr, it has 1 Cu at 2.14 Å and 3 Sr at 2.31 Å, where As had 3 Cu at 2.45 Å and 6 Sr at 3.26 Å (of which 3 Sr are now 4.78 to 4.82 Å away and 3 Cu are now 3.42 to 3.47 Å away), and lies 1.9 Å off the site. At a charge of −1, it has 1 Cu at 2.07 Å and 3 Sr at 2.30 Å, where As had 3 Cu at 2.45 Å and 6 Sr at 3.26 Å (of which 3 Sr are now 4.86 to 4.90 Å away and 3 Cu are now 3.39 to 3.46 Å away), and lies 2.1 Å off the site.", "The following capture's numbers are only for information, and aren't settled, since its level may in truth be shallow. At a charge of −1 the defect can capture a hole from the valence-band top, which frees 0.36 eV. The atoms then move, by 2.8 amu^½ Å in mass-weighted distance, and give 0.22 eV to phonons, so the emission peaks at 0.14 eV. Of that relaxation, 0.06 eV is the correction for the cell's size, mostly for the ions' polarisation beyond it. The motion and its forces are only those within the cell. By the forces that set off that motion, the phonons' mean energy is 20 meV, and so the Huang–Rhys factor is 11. That makes the band 0.16 eV wide at half its height in the cold, and 0.26 eV at 300 K. The two states' parabolas cross 0.02 eV up, which is the classical barrier to capture without light. Any error in HSE06's gap passes into these energies.", "Not every starting structure settled in the search for a distortion that traps an electron at a charge of +1, so a lower state at a charge of 0 may have been missed.", "The level (+1/0) lies inside r²SCAN's own valence band, and would leave the gap if it moved with that edge to HSE06's. The depth of the level (0/−1) is nearly all the valence-band top's move to HSE06's and the size correction, so it may in truth be shallow. The level (+1/0) lies so near the valence-band top that the charge +1 may not be stable. At a charge of −1 it has moved so far that it is really an interstitial beside a vacancy. Only the nearest neighbours are listed, so longer bonds may be left out.", "The remaining notes are on the crystal's structure and ground state.", "In r²SCAN, a gap as narrow as this crystal's is often half the real one, or less."]}, "run_times": {"this_property": ["Our DFT code, r²SCAN single point (6 atoms, 81 k-points): 6 s on 4 vCPUs (AMD EPYC).", "Our DFT code, HSE06 single point with band energies, 2 runs (6 atoms, 196 k-points): 44 s (bands at 3 k-points) and 57 s (bands at 1 k-point) on 16 vCPUs (AMD EPYC).", "Our DFT code, r²SCAN single point with band energies (6 atoms, 196 k-points, bands at 4 k-points): 8 s on 4 vCPUs (AMD EPYC).", "Our DFT code, r²SCAN DFPT Γ-point phonons, permittivity and Born charges with their ground state (6 atoms, 405 k-points, further k-points of its own for the field's response): 66 s on 16 vCPUs (AMD EPYC).", "pydefect, finite-size charge corrections, 12 runs: 2 to 4 s each on 4 vCPUs, summing to 28 s.", "Its runs, timed or not, include those on the perfect crystal, and any on an element, but not those behind its hull of competing phases."]}}